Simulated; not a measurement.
{"formula": "BaSrPt2Ga2", "space_group": "P-3m1", "property": "Bader charges", "method": {"name": "r²SCAN, with Bader's analysis of the density", "program": "our DFT code", "known_error": "In our tests on over 100 crystals, our DFT code's and VASP's mean charges of an element differed by 0.01 e in the median, and by about 0.3 e at most, in perchlorates, where our DFT code's match a calculation with all the electrons."}, "notes": ["A Bader charge is not an oxidation state: in a salt it's usually smaller, and in an alloy it also counts how the atoms share the space.", "Our own script averages the atoms' charges, and gives any maximum of the density on a bond between two like atoms of a non-metal or metalloid to those atoms.", "Electrons between the atoms, as in an electride, count as an atom's unless the density has a maximum there.", "The values leave out spin–orbit coupling."], "structure": {"cell": {"a": 4.354, "c": 9.263}, "sites": [["Ba", "1a", 0, 0, 0], ["Sr", "1b", 0, 0, 0.5], ["Pt", "2d", "1/3", "2/3", 0.2633], ["Ga", "2d", "1/3", "2/3", 0.7377]], "relaxed_in": "r²SCAN", "starting_structure": "a calculated one from the Alexandria database"}, "values": {"mean_charges_e": {"Ba": 1.27, "Sr": 1.41, "Pt": -1.48, "Ga": 0.14}, "mean_basin_volumes_Å3": {"Ba": 27.4, "Sr": 19.1, "Pt": 32.4, "Ga": 20.4}}, "ground_state": {"method": "r²SCAN", "program": "our DFT code", "energy_above_hull_meV_per_atom": 52, "magnetic_order": "none"}, "run_times": {"this_property": ["Our DFT code, r²SCAN single point with Bader charges (6 atoms, 576 k-points): 13 s on 4 vCPUs (AMD EPYC)."]}}